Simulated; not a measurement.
{"formula": "BaAg2ZrS4", "space_group": "I222", "property": "band gap", "method": {"name": "HSE06, without phonons or spin–orbit coupling, but for the values that name the coupling", "program": "dft", "known_error": "In our tests on nine compounds of Cu with an early transition metal, HSE06 was usually too wide, by 0.3 eV on average, and in two such oxides of Ag it was within 0.25."}, "notes": ["HSE06's band edges were sought on its k-mesh, at points where the ground state's bands lie at or near their edges, and where its own levels pointed to a narrower gap. So a place that symmetry doesn't fix is usually taken from those bands, and is only rough.", "Coordinates of k are in the reciprocal axes of the conventional cell."], "structure": {"cell": {"a": 6.613, "b": 7.245, "c": 8.259}, "sites": [["Ag", "4i", 0, 0, 0.3257], ["Ba", "2b", 0.5, 0, 0], ["Zr", "2d", 0, 0.5, 0], ["S", "8k", 0.1997, 0.3009, 0.1729]], "relaxed_in": "r²SCAN+rVV10", "starting_structure": "a calculated one from the Alexandria database"}, "values": {"band_gap_eV": 1.6, "gap_type": "indirect", "valence_top_at": "zone-boundary point k = (0, 0, 1)", "conduction_bottom_at": "near k = (0.67, 0, 0)", "least_direct_gap_eV": 1.87, "least_direct_gap_at": "zone-boundary point k = (0, 0, 1)", "band_gap_with_spin_orbit_eV": 1.59}, "ground_state": {"method": "r²SCAN+rVV10", "program": "dft", "energy_above_hull_meV_per_atom": 71, "band_gap_eV": 1.08, "magnetic_order": "none"}, "notes_on_the_results": {"notes": ["The gap with spin–orbit coupling is HSE06's, less the 0.01 eV that the coupling takes from the gap in r²SCAN on this structure."]}, "run_times": {"this_property": ["HSE06 single point with band energies (8 atoms, 96 k-points, bands at 5 k-points): 43 s on 16 vCPUs (AMD EPYC).", "r²SCAN single point, 2 runs (8 atoms): 8 s (4×4×4 k-mesh) and 13 s (192 k-points) on 4 vCPUs (AMD EPYC).", "r²SCAN single point with band energies, 3 runs (8 atoms, 4×4×4 k-mesh): from 10 s (bands at 12 k-points) to 18 s (bands at 70 k-points) on 4 vCPUs (AMD EPYC), summing to 43 s.", "r²SCAN+SOC single point with band energies (8 atoms, 4×4×4 k-mesh, with a search for the band edges over many further k-points): 16 s on 16 vCPUs (AMD EPYC).", "Together these used 20 vCPU-minutes.", "Of these, the runs added for a study of the band edges with spin–orbit coupling (methods run: r²SCAN, r²SCAN+SOC) used 8.5 vCPU-minutes.", "A calculation may also rest on runs that weren't added for it."]}}